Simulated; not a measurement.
{"formula": "Ni5Pt7", "space_group": "C2/m", "property": "Bader charges", "method": {"name": "r²SCAN, with Bader's analysis of the density", "program": "our DFT code", "known_error": "In our tests on over 100 crystals, our DFT code's and VASP's mean charges of an element differed by 0.01 e in the median, and by about 0.3 e at most, in perchlorates, where our DFT code's match a calculation with all the electrons."}, "notes": ["Sites are numbered by element in the order of the structure's list, and are given only where an element's atoms differ by 0.05 e or more.", "A Bader charge is not an oxidation state: in a salt it's usually smaller, and in an alloy it also counts how the atoms share the space.", "Our own script averages the atoms' charges, and gives any maximum of the density on a bond between two like atoms of a non-metal or metalloid to those atoms.", "Electrons between the atoms, as in an electride, count as an atom's unless the density has a maximum there.", "The values leave out spin–orbit coupling.", "The remaining notes are on the crystal's structure and ground state.", "r²SCAN can give a metal moments that are too large, or that the real one lacks, and can choose the wrong order."], "structure": {"cell": {"a": 11.318, "b": 3.772, "c": 8.574, "beta": 116.67}, "sites": [["Ni", "2a", 0, 0, 0], ["Ni", "4i", 0.1655, 0, 0.4959], ["Ni", "4i", 0.2501, 0, 0.2528], ["Pt", "2d", 0, 0.5, 0.5], ["Pt", "4i", 0.0849, 0, 0.7471], ["Pt", "4i", 0.3385, 0, 0.999], ["Pt", "4i", 0.4025, 0, 0.7374]], "relaxed_in": "r²SCAN", "starting_structure": "a calculated one from the Alexandria database"}, "values": {"mean_charges_e": {"Ni": 0.42, "Pt": -0.3}, "charges_of_unlike_sites_e": {"Pt1": -0.29, "Pt2": -0.26, "Pt3": -0.26, "Pt4": -0.4}, "mean_basin_volumes_Å3": {"Ni": 10.2, "Pt": 16.1}}, "ground_state": {"method": "r²SCAN", "program": "our DFT code", "energy_above_hull_meV_per_atom": 45, "magnetic_order": "ferromagnetic"}, "run_times": {"this_property": ["Our DFT code, r²SCAN single point with Bader charges (12 atoms, 525 k-points, spin-polarised): 67 s on 16 vCPUs (AMD EPYC)."]}}